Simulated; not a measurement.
{"formula": "KTbS2", "space_group": "R-3m", "property": "point defect", "of": {"defect": "interstitial K"}, "method": {"name": "r²SCAN+rVV10 supercell at one k-point, searched from several starting structures in PBEsol, corrected for its size, and set against HSE06's band edges", "program": "VASP 6.6.1, with our DFT code for the band edges and the permittivity, and pydefect 0.10.1 for the correction"}, "notes": ["Charges from +1 to −1 were calculated, in a supercell of 48 atoms whose images lie 11.1 Å apart. There, at one mean-value k-point, away from Γ, VASP relaxed six defect structures with PBEsol, and then, with r²SCAN+rVV10, the best at each charge that the defect held. A relaxation stops, often at its first step in the second functional, once it is predicted to gain under 4 meV more in the first or 8 meV in the second, and that gain is counted. One that runs out of steps may have up to 50 meV left. The size correction (after Kumagai and Oba) uses a static permittivity of 7.0 to 13.4 by axis.", "Only its likeliest places were calculated, so a lower one may have been missed. Only the nearest neighbours are listed, so longer bonds may be left out. HSE06 often makes so wide a gap too narrow, by a few tenths of an eV or, in the widest, by over 2 eV, so levels may lie further from one edge or both than is given, and one just inside the true gap may be missed. The edges' error also passes into the formation energies of charged states, and of those with a shallow or localised carrier.", "The remaining notes are on the crystal's structure and ground state.", "Tb is calculated as trivalent, with its 4f electrons held in the core, so their moment and levels are left out. Its PAW file is pslibrary's, regenerated with an added f projector that was set by agreement with VASP.", "The gap in r²SCAN+rVV10 is usually too narrow, but the 4f levels that are left out, above all Pr's and Tb's, can really lie inside a wide gap, and make the real one narrower still."], "values": {"host_band_gap_eV": 3.2, "stable_charges": [1, 0], "transition_levels": [{"charges": "+1/0", "above_valence_band_eV": 3.13, "below_conduction_band_eV": 0.06, "kind": "shallow donor"}], "formation_energy_with_fermi_level_at_valence_band_top_eV": {"+1": -0.67, "0": 2.46}, "formation_energy_with_fermi_level_in_mid_gap_eV": 0.93, "growth_for_these_energies": {"favours_the_defect": "most", "chemical_potentials_from_elements_at_0_K_eV": {"K": 0.0}, "in_equilibrium_with": ["elemental K"]}, "opposite_growth": {"chemical_potentials_from_elements_at_0_K_eV": {"K": -2.62}, "in_equilibrium_with": ["solid TbS₂ from the Materials Project"], "adds_to_formation_energy_eV": 2.62}}, "structure": {"cell": {"a": 4.037, "c": 21.801}, "sites": [["K", "3a", 0, 0, 0], ["Tb", "3b", 0, 0, 0.5], ["S", "6c", 0, 0, 0.2351]], "relaxed_in": "r²SCAN+rVV10", "starting_structure": "a measured one from the Crystallography Open Database"}, "ground_state": {"method": "r²SCAN+rVV10", "program": "our DFT code", "energy_above_hull_meV_per_atom": 0, "magnetic_order_without_4f_moments": "none"}, "notes_on_the_results": {"notes": ["Aligned by the mean electrostatic potential, HSE06's valence-band top lies 0.36 eV below r²SCAN+rVV10's, and its conduction-band bottom 0.22 eV above r²SCAN+rVV10's, whose gap is 2.62 eV with the supercell's settings. The 4f electrons of Tb are held in the core, so any band edge, level or trapping that they would bring is left out. Unless it is said below, a deep level stays put while those edges move, so its depth changes by that edge's shift.", "The level (+1/0) is shallow: no deeper state of its electron was found by a search that began in PBEsol, and a hydrogen-like model with a calculated band mass of 0.53 free-electron masses binds it by roughly 0.062 eV.", "At a charge of +1, it has 4 S at 2.80 to 2.90 Å, 3 K at 2.87 Å and 1 Tb at 3.34 Å.", "With the Fermi level less than 0.67 eV above the valence-band top its energy is below zero, so it would form until it had pushed the Fermi level back."], "on_the_method": {"known_error": "This sort of defect wasn't checked systematically, but donors' levels deeper than 0.1 eV were 0.4 eV from measured ones on average, and anion vacancies' 0.6 eV; formation energies were 0.5 eV off for Schottky and Frenkel pairs, nearly all in halides, and a like calculation of neutral oxygen vacancies was 0.8 eV off."}}, "run_times": {"this_property": ["Our DFT code, r²SCAN single point, 2 runs (4 atoms): 6 s (108 k-points) and 8 s (400 k-points) on 4 vCPUs (AMD EPYC).", "Our DFT code, r²SCAN single point with band energies, 3 runs (4 atoms): from 5 s (108 k-points, bands at 8 k-points) to 7 s (196 k-points, bands at 4 k-points) on 4 vCPUs (AMD EPYC), summing to 19 s.", "Our DFT code, HSE06 single point (4 atoms, 108 k-points): 12 s on 16 vCPUs (AMD EPYC).", "Our DFT code, r²SCAN DFPT Γ-point phonons, permittivity and Born charges with their ground state (4 atoms, 108 k-points, 256-point k-mesh for the field's response in a reduced basis, 400-point k-mesh for the sum of the electric susceptibility): 2.7 min on 4 vCPUs (AMD EPYC).", "pydefect, finite-size charge corrections, 6 runs: 2 to 3 s each on 4 vCPUs (AMD EPYC), summing to 16 s.", "Its runs, timed or not, include those on the perfect crystal, and any on an element, but not those behind its hull of competing phases."]}}